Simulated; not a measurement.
{"formula": "ZrNiAuIn", "space_group": "F-43m", "property": "optical response and colour of a metal", "method": {"name": "r²SCAN", "program": "dft", "known_error": "In our tests on 21 metals, its reflectance near 633 nm missed the measured one by 4 percentage points in the median, but by 19 to 28 in copper, TiN and AuAl₂, and in an earlier test by 38 in VN."}, "notes": ["The spectrum is that of independent particles, without local fields or spin–orbit coupling. The free electrons' damping isn't calculated, but taken as 0.1 eV. The transitions between bands are smeared by 0.1 eV, and their lifetimes, which would smooth peaks and dips, are left out.", "A reflectance is a flat surface's at normal incidence, and the colour is that of its mirror reflection in daylight. They and ε are means over polarisations. The film is free-standing and has that mean ε, and the sunlight is AM1.5G. The sphere is far smaller than the wavelength, and a value for a range is a mean over photon energy. The dip is the lowest clear local minimum from 390 to 750 nm, and its place is only rough.", "r²SCAN puts the filled d bands of Au too high, so any transitions from them begin too low, in a true metal by some tenths of an eV.", "The lowest plasmon is taken as the first energy at which ε₁ rises through zero with an ε₂ under 2, or under 5 if that zero is sharp. The strongest peak of energy loss can lie far higher. Over 8 eV ε₁ often grazes zero, so the plasmon can be many eV wide, and another zero could have counted. Its energy hasn't been tested against measurement."], "values": {"unscreened_plasma_energy_of_free_electrons_eV": 4.76, "lowest_plasmon_eV": 13.29, "interband_onset_eV": null, "reflectance_percent": {"450 nm": 47, "550 nm": 46, "633 nm": 42, "650 nm": 43}, "permittivity_at_633_nm": {"ε1": 4.6, "ε2": 13}, "dip_in_reflectance": {"wavelength_nm": 610, "reflectance_percent": 41}, "interband_ε2": {"0.5 eV": 24, "0.75 eV": 32, "1 eV": 26, "1.25 eV": 20, "1.5 eV": 17, "2 eV": 13, "3 eV": 15, "5 eV": 9.4}, "colour_CIELAB": {"L*": 73, "a*": -5, "b*": -2, "C*": 5}, "sunlight_absorbed_by_an_opaque_piece_percent": 47, "daylight_through_a_10_nm_film_percent": 27, "absorption_of_a_small_sphere_in_water_um2_per_um3": {"400 to 700 nm": 13, "700 to 1350 nm": 7.2}, "mean_interband_ε2_from_800_to_2500_nm": 25}, "structure": {"cell": {"a": 6.545}, "sites": [["Zr", "4a", 0, 0, 0], ["Ni", "4c", 0.25, 0.25, 0.25], ["Au", "4d", 0.75, 0.75, 0.75], ["In", "4b", 0.5, 0.5, 0.5]], "relaxed_in": "r²SCAN", "starting_structure": "a calculated one from the Alexandria database"}, "ground_state": {"method": "r²SCAN", "program": "dft", "energy_above_hull_meV_per_atom": 102, "magnetic_order": "none"}, "notes_on_the_results": {"notes": ["The mean ε₁ first rises through zero at 1.46 eV, but with an ε₂ of 18 that is too damped to count as a plasmon. The lowest zero that is sharp, or has little loss, is the plasmon at 13.29 eV.", "Up to 8 eV, the mean ε₂ of the transitions between bands has local peaks of 32 at 0.7 eV, 19 at 2.4 eV and 7.7 at 6.4 eV. It is already over 1 at 0.3 eV, the lowest energy that is looked at, so no onset is given. A clear window, in which it stays under 1 just above the plasmon, is looked for only where the plasmon lies under 5 eV.", "Between 0.5 and 5 eV, a small sphere of it in water absorbs with its most prominent peak at 1.92 eV, where its cross-section for each volume is 12 μm² per μm³ and ε is 3.9 + 13i. By 5 eV that cross-section has risen further, to 57. The sphere's plasmon needs ε₁ near −3.5 and a small ε₂."]}, "run_times": {"this_property": ["r²SCAN single point with independent-particle optics (4 atoms, 1,024 k-points, 64 bands, k·p interpolation between the k-points): 31 s on 4 vCPUs (AMD EPYC)."]}}